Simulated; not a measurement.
{"formula": "Ca2PbNpO6", "space_group": "R3", "property": "Bader charges", "method": {"name": "r²SCAN+U (U = 1 eV on Np), with Bader's analysis of the density", "program": "our DFT code", "known_error": "In our tests on over 100 crystals, our DFT code's and VASP's mean charges of an element differed by 0.01 e in the median, and by about 0.3 e at most, in perchlorates, where our DFT code's match a calculation with all the electrons."}, "notes": ["A Bader charge is not an oxidation state: in a salt it's usually smaller, and in an alloy it also counts how the atoms share the space.", "Our own script averages the atoms' charges, and gives any maximum of the density on a bond between two like atoms of a non-metal or metalloid to those atoms.", "The values leave out spin–orbit coupling.", "The remaining notes are on the crystal's structure and ground state.", "The ground state's moments on neptunium are the spins alone, without the orbital moments that spin–orbit coupling brings. The real moments on neptunium, and their order, may be quite different, or they may vanish.", "With spin–orbit coupling a gap in r²SCAN+U is usually too narrow, so it needn't be nearer the real one than the gap without.", "r²SCAN+U can choose the wrong magnetic order, or give one to a crystal that really has none."], "structure": {"cell": {"a": 5.889, "c": 15.576}, "sites": [["Ca", "3a", 0, 0, 0], ["Ca", "3a", 0, 0, 0.4852], ["Pb", "3a", 0, 0, 0.2144], ["Np", "3a", 0, 0, 0.6948], ["O", "9b", 0.0098, 0.7326, 0.6094], ["O", "9b", 0.0155, 0.3726, 0.4271]], "relaxed_in": "r²SCAN+U (U = 1 eV on Np)", "starting_structure": "a calculated one from the Alexandria database"}, "values": {"mean_charges_e": {"Ca": 1.6, "Pb": 1.4, "Np": 2.78, "O": -1.23}, "mean_basin_volumes_Å3": {"Ca": 12.3, "Pb": 22.0, "Np": 14.4, "O": 15.8}}, "ground_state": {"method": "r²SCAN+U", "program": "our DFT code", "energy_above_hull_meV_per_atom": 65, "magnetic_order": "antiferromagnetic"}, "run_times": {"this_property": ["Our DFT code, r²SCAN+U single point with Bader charges (20 atoms, 200 k-points, spin-polarised): 3.7 min on 16 vCPUs (Intel Xeon)."]}}